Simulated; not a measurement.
{"formula": "Ni3Cu", "space_group": "P4/mmm", "property": "magnetocrystalline anisotropy and orbital moments", "method": {"name": "r²SCAN with spin–orbit coupling, in the projected form, by second variation, summed by tetrahedra", "program": "dft", "known_error": "On 20 ferromagnetic metals in our tests, given their measured structures and orders, it had the measured easy direction for 16 and the anisotropy constant within a factor of two for 10, but another order can reverse its sign. r²SCAN has no unique form for spins that can tilt. On 60 random magnets with small cells, in the DFT code but with smearing, older PAW data and coarser k-meshes, the spin–orbit part in its multicollinear form, which we trust less, differed from the projected form's by a median of 21%, and had the other sign for 6. In the projected form, second variation came within 10% of self-consistent runs for 56 of the 58 of those that had both."}, "notes": ["These values belong to the calculated collinear order, which may well not be the real one, and another order would have others.", "The anisotropy is for 0 K, and includes the dipolar energy. We haven't tested the orbital moments against measurements.", "The remaining notes are on the crystal's structure and ground state.", "r²SCAN can give a metal moments that are too large, or that the real one lacks, and can choose the wrong order."], "caution": "The crystal's structure or ground state is in some doubt; see the notes after the results.", "values": {"anisotropy_constant_MJ_per_m3": -0.67, "anisotropy_energy_meV_per_magnetic_atom": -0.06, "easy_plane_at_right_angles_to": "c", "direction_is_clear_of_the_k_point_error": true, "orbital_moments_μB": {"spins along c": {"Ni1": 0.054, "Ni2": 0.045}, "spins along a": {"Ni1": 0.051, "Ni2": 0.052}}}, "structure": {"cell": {"a": 2.475, "c": 7.004}, "sites": [["Ni", "1a", 0, 0, 0], ["Ni", "2h", 0.5, 0.5, 0.2427], ["Cu", "1b", 0, 0, 0.5]], "relaxed_in": "r²SCAN", "starting_structure": "a calculated one from the Alexandria database"}, "ground_state": {"method": "r²SCAN", "program": "dft", "energy_above_hull_meV_per_atom": 32, "magnetic_order": "antiferromagnetic", "kind_of_order_is_decided_in_this_method": false}, "notes_on_the_results": {"notes": ["In the calculated order, spins are parallel out to 3.50 Å, and opposed in all of the Ni2–Ni2 pairs at 3.60 Å and in none at 4.21 Å. An element's sites are numbered as they come in the structure. The real crystal's pattern can be another.", "Spin–orbit coupling is added to the collinear state by second variation. In r²SCAN the spin moments within atomic spheres are Ni1 ±0.80, Ni2 ±0.67 μB.", "The spins lie in the plane at right angles to c. Along c they cost 0.060 meV per magnetic atom more, so K = −0.67 MJ/m³, to within about 0.04 from the k-points and how they are summed.", "In meV per magnetic atom, the energy along a less that along c is made of −0.0395 from spin–orbit coupling in second variation with smearing, −0.0076 from removing the smearing and −0.0127 from the dipolar fields between the atoms (without a sample's shape). Half the change in each element's spin–orbit energy is Ni −0.0517, Cu +0.0116. That splits what two elements cause together equally between them, and would add up to the first part if second order were exact.", "Orbital moments are means over a site's atoms, projected on orthogonalised (Löwdin) atomic orbitals, in second variation, and positive where parallel to the atom's spin.", "The dipolar part is summed over the spin density of the run without spin–orbit coupling. It leaves out each atom's field on itself, taking an atom to be all the points that lie nearest to it.", "In its projected form, r²SCAN sees the spin density only along the direction that is being tested, so a tilt of the spins away from that direction has no exchange field.", "The finest k-mesh has 5,400 points. The directions' energies are summed on it by tetrahedra, which have no smearing but converge more slowly with the k-mesh. The density, the spin and orbital moments and the elements' shares have a Gaussian smearing of 0.1 eV. The PAW data and the cutoff, of 528 eV, are the defaults of the DFT code.", "The remaining notes are on the crystal's structure and ground state.", "Another structure of this formula, one from Alexandria in space group R-3m, lies 6 meV per atom below the crystal.", "The magnetic order is undecided, since the lowest states are too close to rank with confidence."]}, "run_times": {"this_property": ["r²SCAN single point (8 atoms, 675 k-points, spin-polarised): 27 s on 4 vCPUs (Intel Xeon).", "NumPy and SciPy, dipolar sum over the spin density: 4 s on 4 vCPUs (Intel Xeon).", "r²SCAN single point with force-theorem magnetic anisotropy, continued from the converged state (8 atoms, 675 k-points, 5,400-point k-mesh for the non-self-consistent bands, spin-polarised): 4.2 min on 4 vCPUs (Intel Xeon).", "Together these used 19 vCPU-minutes."]}}